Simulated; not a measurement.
{"material": "amorphous Nd₀.₆Ti₀.₄O₁.₇ on GaN", "family": "amorphous insulators on GaN and silicon carbide", "design": {"channel": "GaN", "host": "Nd", "guest": "Ti", "share": 0.4, "nitrogen": 0}, "what": "one cell of amorphous Nd₀.₆Ti₀.₄O₁.₇", "formula": "Nd22Ti15O63", "method": "Quenched from the melt with the learned potential PET-MAD, which also gave the vibrations, and relaxed with its cell in r²SCAN (our DFT code). The gap with vibrations is from one snapshot, so its difference from the gap at rest is noisy. A gap is at Γ. It passes over one filled level for every 20 anions, and up to as many empty ones that are spread over fewer than ten atoms. The optical permittivity is from r²SCAN in VASP.", "check_against_measurements": {"summary": "Barriers for holes were compared with 18 photoemission values from three groups, mostly of simple oxides on GaN. A change of insulator within one group's values was 0.63 eV off, against 1.03 eV for predicting no change, but among the metal oxides alone it was hardly better than predicting no change. Barriers for electrons failed the same check (1.6 eV off, no better than no change), and oxynitrides, the interface's own dipole and the other properties are unchecked.", "properties": {"barrier for holes": {"bar": "missed, with an error in a change of 0.63 eV, where 0.5 was allowed and predicting no change gives 1.03", "least_change_taken_as_resolved": "0.65 eV"}}, "failed": {"barrier for electrons": "an error in a change of 1.63 eV, against a bar of 0.50 and 1.60 for predicting no change"}}, "known_limit": "Against 12 measured cases on GaN and SiC, ten of this method's conduction edges were within about 0.8 eV, as often high as low. MgO's was about 3 eV too low, and that of an oxide of Al and Ti 1.5 eV too high. So a change in the barrier for electrons between insulators was no better than predicting none. Where our DFT code holds a lanthanide's 4f shell in the core, it uses pslibrary's PAW files with an added f projector. That projector was set by agreement with VASP, so a repeat in VASP isn't wholly independent.", "caveats": ["The learned potential treated Nd as La. DFT has Nd with its 4f shell in the core, so the edges leave out any 4f levels.", "By our own rule, a cell is partly crystallised if its cations' strongest Bragg peak is over half a perfect crystal's. Glassy ones have 0.15 to 0.4 of it, and some lie between.", "The hybrid's gaps of these glasses can miss those of real films by about 2 eV either way. Silica's is 9.9 eV against a measured 8.9 (Afanas'ev and Stesmans, 2000), and MgO's barriers on GaN are 2.3 eV for holes and 0.1 for electrons, against a measured 1.2 and 2.8 (Supardan and colleagues, 2019)."], "quench_ps": 14.1, "partly_crystallised": false, "density_g_cm3": 5.819, "optical_permittivity_zz": 4.421, "gap_ev": {"r2scan": 3.751, "hse06": 4.967, "dielectric_dependent_pbe0": 5.503, "dielectric_dependent_pbe0_with_vibrations": 5.154}, "cations": {"Nd": {"anions_around": 7.682, "median_bond_angstrom": 2.461}, "Ti": {"anions_around": 5.467, "median_bond_angstrom": 1.923}}, "largest_force_left_ev_angstrom": 0.023, "structure_from_learned_potential": {"lattice_angstrom": [[11.468, 0.0, 0.0], [0.0, 11.468, 0.0], [0.0, 0.0, 11.468]], "sites_fractional": [["Nd", 0.7197, 0.1096, 0.5372], ["O", 0.4479, 0.2179, 0.9246], ["O", 0.9579, 0.6862, 0.3482], ["Ti", 0.8826, 0.3492, 0.5525], ["Nd", 0.2608, 0.5592, 0.8404], ["Ti", 0.3697, 0.4001, 0.5746], ["Ti", 0.2984, 0.4713, 0.2782], ["Nd", 0.4393, 0.395, 0.0401], ["O", 0.2553, 0.3781, 0.9336], ["O", 0.2494, 0.0364, 0.1533], ["O", 0.7194, 0.7062, 0.4495], ["Nd", 0.8788, 0.4123, 0.2868], ["O", 0.5777, 0.2358, 0.1318], ["O", 0.7838, 0.4517, 0.4839], ["O", 0.3514, 0.5719, 0.4015], ["Ti", 0.6223, 0.9948, 0.8408], ["Nd", 0.1057, 0.5491, 0.529], ["O", 0.1422, 0.5014, 0.3167], ["Nd", 0.5804, 0.6488, 0.871], ["Ti", 0.8507, 0.7832, 0.4174], ["O", 0.7117, 0.4995, 0.8008], ["O", 0.2853, 0.7473, 0.2307], ["O", 0.8811, 0.0742, 0.0294], ["O", 0.6337, 0.039, 0.9886], ["Ti", 0.668, 0.6419, 0.1593], ["Nd", 0.7968, 0.8797, 0.0454], ["O", 0.0365, 0.3572, 0.4598], ["O", 0.2901, 0.9219, 0.3987], ["Ti", 0.5275, 0.2574, 0.2879], ["Nd", 0.2899, 0.1791, 0.8147], ["Nd", 0.0745, 0.6616, 0.175], ["O", 0.2934, 0.0273, 0.6517], ["Ti", 0.3409, 0.8443, 0.88], ["O", 0.4695, 0.4773, 0.8561], ["Nd", 0.5691, 0.5537, 0.4121], ["Nd", 0.1014, 0.3288, 0.0508], ["O", 0.5324, 0.6911, 0.2546], ["Nd", 0.9043, 0.1762, 0.8377], ["O", 0.855, 0.2229, 0.4338], ["O", 0.7376, 0.6668, 0.0135], ["Nd", 0.4436, 0.066, 0.0804], ["O", 0.4761, 0.859, 0.1206], ["O", 0.1727, 0.1326, 0.3887], ["O", 0.965, 0.3469, 0.9054], ["O", 0.951, 0.4688, 0.6425], ["Ti", 0.0399, 0.7315, 0.8631], ["Nd", 0.5957, 0.3284, 0.769], ["O", 0.1155, 0.6844, 0.7262], ["O", 0.0323, 0.2589, 0.2429], ["O", 0.248, 0.3244, 0.2181], ["O", 0.257, 0.4789, 0.6523], ["O", 0.7975, 0.2702, 0.6648], ["Ti", 0.878, 0.8805, 0.7178], ["O", 0.8064, 0.9384, 0.4007], ["O", 0.7564, 0.9075, 0.8303], ["Ti", 0.1445, 0.2903, 0.3514], ["Nd", 0.6006, 0.8912, 0.3113], ["O", 0.1076, 0.1538, 0.9181], ["O", 0.708, 0.5183, 0.2424], ["O", 0.4619, 0.762, 0.4565], ["O", 0.3144, 0.9987, 0.9246], ["O", 0.3825, 0.7095, 0.9618], ["O", 0.9656, 0.4962, 0.1257], ["O", 0.5107, 0.8818, 0.8448], ["O", 0.985, 0.8017, 0.0283], ["O", 0.5845, 0.2428, 0.4309], ["Nd", 0.1073, 0.9777, 0.0148], ["O", 0.1949, 0.7316, 0.4875], ["Nd", 0.8958, 0.0914, 0.2775], ["Nd", 0.3793, 0.1191, 0.4915], ["O", 0.2946, 0.3364, 0.4447], ["Nd", 0.504, 0.8548, 0.6269], ["O", 0.3091, 0.5448, 0.1382], ["Nd", 0.1681, 0.8702, 0.6337], ["O", 0.0772, 0.5964, 0.9426], ["O", 0.7126, 0.0349, 0.1957], ["O", 0.8882, 0.7055, 0.8084], ["Ti", 0.4189, 0.7097, 0.1308], ["O", 0.5138, 0.4627, 0.5862], ["O", 0.186, 0.8132, 0.912], ["Ti", 0.1956, 0.0007, 0.2948], ["O", 0.7456, 0.7769, 0.2174], ["O", 0.7295, 0.2493, 0.9288], ["O", 0.8667, 0.0227, 0.6596], ["O", 0.9038, 0.7906, 0.5782], ["O", 0.0161, 0.903, 0.7903], ["O", 0.334, 0.7874, 0.7306], ["O", 0.6037, 0.0945, 0.7218], ["Nd", 0.7885, 0.6062, 0.6384], ["O", 0.8084, 0.2583, 0.1738], ["O", 0.4312, 0.1337, 0.285], ["Nd", 0.8721, 0.5141, 0.934], ["O", 0.5523, 0.9945, 0.4857], ["O", 0.0557, 0.948, 0.246], ["O", 0.5329, 0.59, 0.0707], ["Ti", 0.3193, 0.7407, 0.3914], ["O", 0.4004, 0.267, 0.6553], ["O", 0.466, 0.4063, 0.2728], ["Ti", 0.7262, 0.1726, 0.0714], ["O", 0.6274, 0.7166, 0.6853]]}, "structure_after_r2scan": {"lattice_angstrom": [[11.29, 0.304, 0.022], [0.304, 10.726, -0.068], [0.022, -0.068, 11.554]], "sites_fractional": [["Nd", 0.7244, 0.1061, 0.5243], ["O", 0.476, 0.1827, 0.8984], ["O", 0.9534, 0.6557, 0.3471], ["Ti", 0.8884, 0.3427, 0.5427], ["Nd", 0.2685, 0.5584, 0.8168], ["Ti", 0.3708, 0.4102, 0.5565], ["Ti", 0.3106, 0.4534, 0.2835], ["Nd", 0.4351, 0.4039, 0.0437], ["O", 0.2647, 0.3613, 0.9287], ["O", 0.2362, 0.0292, 0.155], ["O", 0.7116, 0.7067, 0.4505], ["Nd", 0.8941, 0.4248, 0.2818], ["O", 0.5648, 0.2464, 0.1126], ["O", 0.7812, 0.4536, 0.4764], ["O", 0.3544, 0.5551, 0.4174], ["Ti", 0.6034, 0.0589, 0.8651], ["Nd", 0.0885, 0.5706, 0.5217], ["O", 0.1469, 0.4912, 0.3176], ["Nd", 0.5718, 0.6538, 0.8734], ["Ti", 0.85, 0.7736, 0.4227], ["O", 0.7056, 0.507, 0.7969], ["O", 0.2668, 0.7667, 0.2486], ["O", 0.8867, 0.0604, 0.0584], ["O", 0.639, 0.0229, 0.0351], ["Ti", 0.6568, 0.6528, 0.1602], ["Nd", 0.803, 0.8676, 0.0243], ["O", 0.0408, 0.3534, 0.4523], ["O", 0.3449, 0.9188, 0.3866], ["Ti", 0.5638, 0.2303, 0.2886], ["Nd", 0.2908, 0.1766, 0.8069], ["Nd", 0.0847, 0.6691, 0.1903], ["O", 0.3039, 0.0057, 0.659], ["Ti", 0.3458, 0.8491, 0.8824], ["O", 0.468, 0.4774, 0.8586], ["Nd", 0.5776, 0.5351, 0.4079], ["Nd", 0.096, 0.3322, 0.0378], ["O", 0.5165, 0.6921, 0.2705], ["Nd", 0.8943, 0.1507, 0.823], ["O", 0.8637, 0.2189, 0.4248], ["O", 0.7284, 0.6638, 0.0112], ["Nd", 0.4315, 0.0727, 0.0845], ["O", 0.4629, 0.87, 0.1371], ["O", 0.1764, 0.1084, 0.3831], ["O", 0.9364, 0.327, 0.9199], ["O", 0.9501, 0.4723, 0.6354], ["Ti", 0.0395, 0.7308, 0.855], ["Nd", 0.5878, 0.3323, 0.7458], ["O", 0.1136, 0.6879, 0.7106], ["O", 0.037, 0.2516, 0.2288], ["O", 0.2606, 0.3081, 0.2039], ["O", 0.2472, 0.4799, 0.6345], ["O", 0.8024, 0.2652, 0.6574], ["Ti", 0.8363, 0.8727, 0.7275], ["O", 0.8141, 0.9392, 0.3977], ["O", 0.7618, 0.9676, 0.8473], ["Ti", 0.1491, 0.2781, 0.3403], ["Nd", 0.5804, 0.9052, 0.3173], ["O", 0.0994, 0.1441, 0.8816], ["O", 0.7124, 0.5254, 0.2401], ["O", 0.4687, 0.7401, 0.502], ["O", 0.3041, 0.0114, 0.9384], ["O", 0.3446, 0.7266, 0.9881], ["O", 0.978, 0.503, 0.1159], ["O", 0.5104, 0.9141, 0.8619], ["O", 0.0058, 0.7881, 0.0222], ["O", 0.5756, 0.2622, 0.4424], ["Nd", 0.1031, 0.9792, 0.0052], ["O", 0.1969, 0.761, 0.4959], ["Nd", 0.9023, 0.0861, 0.269], ["Nd", 0.3744, 0.1174, 0.482], ["O", 0.3005, 0.3217, 0.43], ["Nd", 0.5066, 0.8801, 0.6489], ["O", 0.3064, 0.5521, 0.1517], ["Nd", 0.1337, 0.8886, 0.6523], ["O", 0.0837, 0.5754, 0.9133], ["O", 0.6875, 0.104, 0.2632], ["O", 0.8828, 0.7049, 0.8119], ["Ti", 0.4003, 0.7177, 0.1459], ["O", 0.5164, 0.4724, 0.5951], ["O", 0.1846, 0.8362, 0.8573], ["Ti", 0.2067, 0.9565, 0.2863], ["O", 0.7286, 0.7984, 0.2026], ["O", 0.7086, 0.2133, 0.9126], ["O", 0.8712, 0.0039, 0.6408], ["O", 0.9145, 0.7568, 0.5704], ["O", 0.9835, 0.9092, 0.8078], ["O", 0.3935, 0.7366, 0.7624], ["O", 0.6081, 0.0979, 0.7113], ["Nd", 0.7803, 0.6016, 0.6343], ["O", 0.8035, 0.2786, 0.1628], ["O", 0.454, 0.1138, 0.2872], ["Nd", 0.8738, 0.521, 0.9306], ["O", 0.5544, 0.9977, 0.4947], ["O", 0.0571, 0.9104, 0.2517], ["O", 0.5231, 0.6014, 0.0685], ["Ti", 0.3367, 0.7428, 0.4183], ["O", 0.3956, 0.2689, 0.6464], ["O", 0.4797, 0.4016, 0.2671], ["Ti", 0.7197, 0.1789, 0.0719], ["O", 0.6879, 0.7897, 0.7044]]}, "run_times": ["r²SCAN and HSE06 on the channel's crystal in our DFT code (4 atoms): 11 s on 16 vCPUs (Intel Xeon).", "melt, quench and vibrations of the glass with PET-MAD, 6 runs (100 atoms): 1,339 to 1,452 s each on 4 vCPUs (AMD EPYC).", "r²SCAN relaxation of the glass in our DFT code, 6 runs (100 atoms): 347 to 812 s each on 16 vCPUs (AMD EPYC, Intel Xeon).", "levels of the glass in our DFT code, once with HSE06 and twice with dielectric-dependent PBE0, 6 runs (100 atoms): 278 to 523 s each on 16 vCPUs (AMD EPYC, Intel Xeon).", "melt and quench of the insulator on the channel with PET-MAD, 10 runs (285 atoms): 710 to 1,523 s each on 16 vCPUs (AMD EPYC, Intel Xeon).", "r²SCAN relaxation of the stack in our DFT code, 10 runs (375 atoms): 509 to 1,657 s each on 16 vCPUs (AMD EPYC, Intel Xeon)."]}